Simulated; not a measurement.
{"material": "amorphous Lu₀.₇Ga₀.₃O₁.₀₉N₀.₂₇ on Si", "family": "amorphous insulators on silicon, germanium and other cubic channels", "design": {"channel": "Si", "host": "Lu", "guest": "Ga", "share": 0.3, "nitrogen": 0.2}, "what": "one cell of amorphous Lu₀.₇Ga₀.₃O₁.₀₉N₀.₂₇", "formula": "Ga14Lu33N13O51", "method": "Quenched from the melt with the learned potential PET-MAD, which also gave the vibrations, and relaxed with its cell in r²SCAN (our DFT code). The gap with vibrations is from one snapshot, so its difference from the gap at rest is noisy. A gap is at Γ. It passes over one filled level for every 20 anions, and up to as many empty ones that are spread over fewer than ten atoms. The optical permittivity is from r²SCAN in VASP.", "check_against_measurements": {"summary": "This method failed its check, against internal photoemission from one group on 12 channels and photoemission from seven groups on silicon. Between channels, a change in the insulator's conduction edge over the channel's valence edge was 0.68 eV off (root mean square), where 0.5 was allowed and predicting no change gives 0.70. A change of insulator was 0.69 eV off for electrons, against 0.64, and 0.87 for holes, against 0.92. Without silica, both were about twice as far off as predicting no change. Against internal photoemission, the conduction edges of insulators other than silica lay 0.5 eV too low on silicon, on average, and 0.5 eV too high on germanium. Barriers for holes were 0.7 eV too high on average, and Al₂O₃'s and HfO₂'s on silicon 0.9 to 2.3 eV too high. Nine of the alloy channels weren't compared, SiGe among them. The channel's gap, which the barrier for electrons subtracts, is unchecked, as are the density, the permittivity and the bonds.", "properties": {}}, "caveats": ["By our own rule, a cell is partly crystallised if its cations' strongest Bragg peak is over half a perfect crystal's. Glassy ones have 0.15 to 0.4 of it, and some lie between.", "The hybrid's gaps of these glasses can miss those of real films by about 2 eV either way. Silica's is 9.9 eV against a measured 8.9 (Afanas'ev and Stesmans, 2000)."], "quench_ps": 13.8, "partly_crystallised": false, "density_g_cm3": 8.142, "optical_permittivity_zz": 4.029, "gap_ev": {"r2scan": 2.655, "hse06": 3.578, "dielectric_dependent_pbe0": 4.287, "dielectric_dependent_pbe0_with_vibrations": 4.2}, "cations": {"Ga": {"anions_around": 3.929, "median_bond_angstrom": 1.907}, "Lu": {"anions_around": 5.909, "median_bond_angstrom": 2.239}}, "largest_force_left_ev_angstrom": 0.036, "structure_from_learned_potential": {"lattice_angstrom": [[11.621, 0.0, 0.0], [0.0, 11.621, 0.0], [0.0, 0.0, 11.621]], "sites_fractional": [["O", 0.5098, 0.4935, 0.511], ["O", 0.6936, 0.8121, 0.6275], ["O", 0.1554, 0.7793, 0.1397], ["Lu", 0.0703, 0.883, 0.2824], ["O", 0.9498, 0.375, 0.0252], ["Lu", 0.2424, 0.2562, 0.7386], ["Lu", 0.768, 0.402, 0.062], ["O", 0.4415, 0.4968, 0.9145], ["Lu", 0.2937, 0.1399, 0.0382], ["Lu", 0.6083, 0.4521, 0.8339], ["Lu", 0.3304, 0.8127, 0.0765], ["O", 0.7405, 0.2271, 0.1471], ["N", 0.7566, 0.5034, 0.6194], ["N", 0.2985, 0.9456, 0.4996], ["O", 0.7219, 0.8272, 0.9202], ["Lu", 0.4987, 0.158, 0.7649], ["Ga", 0.7309, 0.1481, 0.9962], ["Lu", 0.5593, 0.7826, 0.3075], ["O", 0.894, 0.9556, 0.7322], ["Lu", 0.6529, 0.37, 0.5445], ["O", 0.7913, 0.93, 0.4423], ["Ga", 0.3075, 0.2956, 0.2532], ["Ga", 0.7896, 0.6743, 0.926], ["Lu", 0.8464, 0.8777, 0.0578], ["O", 0.3717, 0.6266, 0.3592], ["N", 0.3677, 0.7798, 0.6944], ["O", 0.7143, 0.3042, 0.9164], ["O", 0.72, 0.0653, 0.6344], ["Lu", 0.7525, 0.0042, 0.2667], ["O", 0.9234, 0.7361, 0.581], ["N", 0.0178, 0.2274, 0.2466], ["O", 0.3484, 0.6143, 0.1062], ["Ga", 0.1124, 0.1382, 0.354], ["O", 0.8802, 0.1308, 0.9107], ["N", 0.6959, 0.5563, 0.9703], ["O", 0.7166, 0.8158, 0.2077], ["Lu", 0.0419, 0.4064, 0.1736], ["N", 0.4283, 0.3727, 0.3235], ["Ga", 0.2135, 0.7606, 0.7368], ["N", 0.9149, 0.6778, 0.8123], ["O", 0.671, 0.35, 0.3646], ["Ga", 0.1209, 0.3697, 0.4487], ["N", 0.212, 0.6487, 0.8608], ["O", 0.9699, 0.3365, 0.469], ["O", 0.7026, 0.0094, 0.0869], ["Lu", 0.1362, 0.5217, 0.723], ["Lu", 0.5678, 0.2767, 0.2314], ["Ga", 0.826, 0.7807, 0.4627], ["Ga", 0.3883, 0.9199, 0.6293], ["O", 0.5116, 0.9987, 0.6718], ["O", 0.5052, 0.7936, 0.4865], ["O", 0.399, 0.1642, 0.2022], ["Lu", 0.5662, 0.9371, 0.9904], ["O", 0.6026, 0.3019, 0.7137], ["Lu", 0.0585, 0.6976, 0.993], ["Lu", 0.2232, 0.6268, 0.2419], ["O", 0.7901, 0.138, 0.3781], ["O", 0.1052, 0.1199, 0.0076], ["Lu", 0.4265, 0.6706, 0.8345], ["Lu", 0.03, 0.0158, 0.8514], ["O", 0.1168, 0.5016, 0.3509], ["O", 0.586, 0.6046, 0.2482], ["Lu", 0.7667, 0.2118, 0.7614], ["O", 0.7993, 0.2582, 0.5789], ["Lu", 0.8702, 0.0837, 0.5251], ["Ga", 0.8636, 0.6042, 0.6784], ["O", 0.3531, 0.1963, 0.8737], ["O", 0.9176, 0.3365, 0.7559], ["N", 0.2244, 0.2561, 0.3924], ["O", 0.2402, 0.333, 0.112], ["O", 0.5636, 0.6048, 0.7443], ["Lu", 0.3636, 0.3536, 0.5038], ["O", 0.5775, 0.4, 0.1087], ["Ga", 0.9644, 0.8129, 0.7252], ["Lu", 0.7172, 0.9312, 0.7637], ["O", 0.7112, 0.6847, 0.4141], ["O", 0.1682, 0.7478, 0.3804], ["Lu", 0.2662, 0.4823, 0.99], ["O", 0.1002, 0.1571, 0.7604], ["O", 0.3994, 0.8485, 0.2378], ["O", 0.1701, 0.388, 0.8491], ["Lu", 0.3196, 0.7396, 0.4916], ["Lu", 0.6103, 0.654, 0.5776], ["O", 0.8651, 0.4652, 0.2265], ["N", 0.6341, 0.0745, 0.874], ["Lu", 0.0131, 0.2762, 0.8932], ["N", 0.1133, 0.8837, 0.7046], ["Lu", 0.049, 0.6382, 0.4668], ["O", 0.1927, 0.0273, 0.2523], ["O", 0.5656, 0.9859, 0.3452], ["O", 0.8833, 0.6946, 0.0704], ["O", 0.1242, 0.5502, 0.094], ["O", 0.4852, 0.7623, 0.9809], ["Lu", 0.8447, 0.2975, 0.3246], ["Ga", 0.8941, 0.387, 0.6066], ["Lu", 0.5323, 0.5709, 0.0726], ["Ga", 0.1464, 0.9606, 0.5592], ["O", 0.2045, 0.3972, 0.5949], ["Ga", 0.4889, 0.5179, 0.3464], ["O", 0.3875, 0.2292, 0.6274], ["Lu", 0.796, 0.645, 0.2411], ["O", 0.1852, 0.654, 0.5997], ["O", 0.9997, 0.8675, 0.9505], ["O", 0.3825, 0.9802, 0.0202], ["Lu", 0.3719, 0.0095, 0.3175], ["Ga", 0.013, 0.1068, 0.1409], ["O", 0.9335, 0.7314, 0.3448], ["N", 0.0453, 0.0258, 0.4566], ["Lu", 0.6199, 0.9528, 0.522], ["N", 0.9342, 0.977, 0.1891], ["O", 0.9931, 0.521, 0.6116]]}, "structure_after_r2scan": {"lattice_angstrom": [[11.748, 0.159, 0.217], [0.159, 11.624, 0.166], [0.217, 0.166, 11.581]], "sites_fractional": [["O", 0.5118, 0.4975, 0.5083], ["O", 0.6805, 0.8123, 0.6347], ["O", 0.1599, 0.7826, 0.1372], ["Lu", 0.0748, 0.8897, 0.2791], ["O", 0.9541, 0.3763, 0.0223], ["Lu", 0.246, 0.2574, 0.7378], ["Lu", 0.7713, 0.3972, 0.0636], ["O", 0.4452, 0.4947, 0.9221], ["Lu", 0.2888, 0.1413, 0.0444], ["Lu", 0.6133, 0.4524, 0.8363], ["Lu", 0.3375, 0.8145, 0.0859], ["O", 0.7387, 0.2145, 0.1485], ["N", 0.7547, 0.5027, 0.6247], ["N", 0.2973, 0.9505, 0.4962], ["O", 0.7264, 0.8265, 0.924], ["Lu", 0.5, 0.1571, 0.7635], ["Ga", 0.7278, 0.1447, 0.9958], ["Lu", 0.5704, 0.7904, 0.3072], ["O", 0.8932, 0.9606, 0.7204], ["Lu", 0.6494, 0.3713, 0.551], ["O", 0.7847, 0.9286, 0.4406], ["Ga", 0.3117, 0.2986, 0.2546], ["Ga", 0.796, 0.672, 0.9278], ["Lu", 0.8474, 0.8769, 0.059], ["O", 0.3553, 0.6085, 0.3703], ["N", 0.3625, 0.7765, 0.6906], ["O", 0.7195, 0.2998, 0.9201], ["O", 0.7069, 0.0654, 0.6321], ["Lu", 0.7542, 0.0154, 0.2633], ["O", 0.9181, 0.7399, 0.5762], ["N", 0.0153, 0.2283, 0.2459], ["O", 0.3496, 0.6137, 0.1073], ["Ga", 0.1134, 0.1425, 0.3504], ["O", 0.8805, 0.1248, 0.9086], ["N", 0.7009, 0.5541, 0.9691], ["O", 0.7281, 0.8169, 0.2095], ["Lu", 0.04, 0.4056, 0.1709], ["N", 0.4287, 0.3758, 0.3208], ["Ga", 0.2096, 0.7551, 0.7347], ["N", 0.9157, 0.6766, 0.8059], ["O", 0.6681, 0.3455, 0.3705], ["Ga", 0.1219, 0.3708, 0.4513], ["N", 0.2093, 0.6422, 0.861], ["O", 0.9722, 0.3411, 0.4703], ["O", 0.701, 0.0056, 0.086], ["Lu", 0.1248, 0.5219, 0.728], ["Lu", 0.5716, 0.2731, 0.2384], ["Ga", 0.8283, 0.7802, 0.4519], ["Ga", 0.3767, 0.9214, 0.6301], ["O", 0.4942, 0.0023, 0.6693], ["O", 0.5046, 0.7894, 0.4827], ["O", 0.4031, 0.1674, 0.2036], ["Lu", 0.569, 0.937, 0.9923], ["O", 0.6064, 0.3024, 0.7229], ["Lu", 0.0668, 0.7005, 0.997], ["Lu", 0.2214, 0.6246, 0.2439], ["O", 0.7964, 0.1377, 0.3776], ["O", 0.103, 0.1226, 0.0041], ["Lu", 0.4215, 0.6714, 0.8367], ["Lu", 0.0277, 0.0137, 0.8435], ["O", 0.1137, 0.5036, 0.352], ["O", 0.5824, 0.6125, 0.2487], ["Lu", 0.7673, 0.2082, 0.7613], ["O", 0.8017, 0.2581, 0.5756], ["Lu", 0.866, 0.0735, 0.5257], ["Ga", 0.8585, 0.6056, 0.6768], ["O", 0.3514, 0.1906, 0.8731], ["O", 0.9163, 0.3306, 0.7547], ["N", 0.2234, 0.256, 0.3925], ["O", 0.2431, 0.33, 0.1114], ["O", 0.5542, 0.5992, 0.7423], ["Lu", 0.361, 0.3712, 0.5021], ["O", 0.5874, 0.4028, 0.1178], ["Ga", 0.9638, 0.8123, 0.7177], ["Lu", 0.7207, 0.9287, 0.7631], ["O", 0.7158, 0.6839, 0.4144], ["O", 0.1682, 0.7538, 0.38], ["Lu", 0.2682, 0.4813, 0.9883], ["O", 0.1089, 0.1545, 0.757], ["O", 0.4035, 0.8427, 0.2465], ["O", 0.1697, 0.3849, 0.8511], ["Lu", 0.3189, 0.741, 0.4877], ["Lu", 0.6078, 0.6558, 0.5776], ["O", 0.8627, 0.4606, 0.2258], ["N", 0.6354, 0.0738, 0.8723], ["Lu", 0.0129, 0.2715, 0.8921], ["N", 0.1096, 0.8807, 0.7], ["Lu", 0.0516, 0.6407, 0.4688], ["O", 0.198, 0.0316, 0.2441], ["O", 0.5653, 0.99, 0.3438], ["O", 0.8872, 0.6902, 0.0684], ["O", 0.128, 0.5506, 0.099], ["O", 0.4854, 0.7636, 0.9769], ["Lu", 0.8475, 0.3016, 0.3415], ["Ga", 0.8921, 0.3876, 0.6073], ["Lu", 0.534, 0.5712, 0.0739], ["Ga", 0.1438, 0.961, 0.5536], ["O", 0.1983, 0.3995, 0.5962], ["Ga", 0.4883, 0.5197, 0.3443], ["O", 0.3994, 0.2487, 0.6257], ["Lu", 0.8034, 0.6422, 0.2409], ["O", 0.1827, 0.653, 0.6014], ["O", 0.0011, 0.8662, 0.9466], ["O", 0.388, 0.9831, 0.0322], ["Lu", 0.3731, 0.0106, 0.3151], ["Ga", 0.0084, 0.1104, 0.1401], ["O", 0.9376, 0.7267, 0.3386], ["N", 0.0434, 0.0243, 0.4499], ["Lu", 0.6119, 0.9528, 0.5251], ["N", 0.9342, 0.9773, 0.1861], ["O", 0.9885, 0.5217, 0.6113]]}, "run_times": ["r²SCAN and HSE06 on the channel's crystal in our DFT code (8 atoms): 26 s on 16 vCPUs (Intel Xeon).", "melt, quench and vibrations of the glass with PET-MAD, 6 runs (111 atoms): 1,173 to 3,582 s each on 4 vCPUs (AMD EPYC, Intel Xeon).", "r²SCAN relaxation of the glass in our DFT code, 6 runs (111 atoms): 244 to 624 s each on 16 vCPUs (AMD EPYC, Intel Xeon).", "levels of the glass in our DFT code, once with HSE06 and twice with dielectric-dependent PBE0, 6 runs (111 atoms): 825 to 2,469 s each on 16 vCPUs (Intel Xeon).", "melt and quench of the insulator on the channel with PET-MAD, 10 runs (221 atoms): 645 to 1,424 s each on 16 vCPUs (AMD EPYC, Intel Xeon).", "r²SCAN relaxation of the stack in our DFT code, 10 runs (221 atoms): 198 to 545 s each on 16 vCPUs (AMD EPYC, Intel Xeon)."]}